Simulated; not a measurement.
{"formula": "RbCrSe2", "space_group": "R3m", "property": "relaxed structure and formation energy", "method": {"name": "r²SCAN", "program": "dft", "known_error": "On compounds other than oxides and halides in our tests, it missed measured formation enthalpies by 0.06 eV per atom and volumes by 1.6% on average. Its competing phases and elements may have used any of our builds. Put on one zero, their energies agreed within 0.13 meV per atom in nine of ten, but about one magnetic run in fifty ended in another state."}, "notes": ["A learned potential took the relaxation's first steps, and DFT finished it. No distortion of lower symmetry was looked for, except any that an order of spins or orbitals brings, so the crystal may be unstable against one.", "The hull is built from a list of measured and predicted phases of these elements, in the same method. Most of those were relaxed by a learned potential and then loosely by DFT, which in a few left the potential's cell as it was.", "In our tests the cohesive energies of 22 transition metals missed by 0.4 eV per atom on average, and a compound carries its elements' errors in proportion.", "A label such as Se1 counts that element's sites, in the structure's order.", "The formation energy is relative to bcc Rb, antiferromagnetic bcc Cr and trigonal Se.", "The relaxed crystal is itself among the listed phases, one from the Materials Project.", "r²SCAN can choose the wrong magnetic order, or give one to a crystal that really has none."], "caution": "Some of these results are doubtful; see the notes after them.", "structure": {"cell": {"a": 3.85, "c": 23.262}, "sites": [["Rb", "3a", 0, 0, 0], ["Cr", "3a", 0, 0, 0.1682], ["Se", "3a", 0, 0, 0.5586], ["Se", "3a", 0, 0, 0.7773]], "relaxed_in": "r²SCAN", "before_relaxation": {"source": "a calculated one from the Materials Project", "space_group": "R3m", "cell": {"a": 3.855, "c": 23.233}, "sites": [["Rb", "3a", 0, 0, 0], ["Cr", "3a", 0, 0, 0.1682], ["Se", "3a", 0, 0, 0.5585], ["Se", "3a", 0, 0, 0.7773]]}}, "values": {"formation_energy_eV_per_atom": -1.087, "energy_above_hull_meV_per_atom": 0, "cohesive_energy_eV_per_atom": 3.41, "band_gap_eV": 1.27, "gap_is_direct": false, "least_direct_gap_eV": 1.56, "density_g_per_cm3": 4.93, "volume_Å3_per_atom": 24.88, "magnetic_order": "ferromagnetic", "kind_of_order_is_decided_in_this_method": false, "net_moment_μB_per_formula_unit": 3.0, "dimensions_of_bonding": 3, "is_polar": true, "nearest_neighbours_Å": {"Cr–Se": 2.59, "Rb–Se": 3.36}, "neighbours": {"Rb": "6 Se (3 at 3.36 and 3 at 3.40 Å) [distorted RbSe₆ trigonal prism]", "Cr": "6 Se at 2.59 Å [CrSe₆ octahedron, angles 84 to 96°]", "Se1": "3 Cr at 2.59 Å and 3 Rb at 3.36 Å", "Se2": "3 Cr at 2.59 Å and 3 Rb at 3.40 Å"}, "shortest_distances_of_other_pairs_Å": {"Rb–Rb": 3.85, "Cr–Cr": 3.85, "Rb–Cr": 3.91}, "lowest_mixture_of_other_formulas": [{"formula": "RbCr3Se5", "space_group": "C2/m", "share_of_atoms": 0.562, "formation_energy_eV_per_atom": -0.998, "structure_is_by_analogy": true}, {"formula": "Rb3CrSe3", "space_group": "Cmce", "share_of_atoms": 0.438, "formation_energy_eV_per_atom": -1.153, "structure_is_from": "Alexandria"}], "energy_above_that_mixture_meV_per_atom": -21}, "notes_on_the_results": {"notes": ["Through its 6 Se, Cr shares edges with 6 Cr. That count leaves out Rb.", "Another structure of this formula, one built by analogy with a form of NaCrSe₂, in space group R-3m, lies 5 meV per atom below the crystal, which counts as a tie, and has nearly the same volume.", "The magnetic order is undecided, since the lowest states are too close to rank with confidence.", "The gap depends on the order: in r²SCAN and on the same k-points, another state, with opposed spins and no net moment, has a gap that is 0.14 eV wider.", "The band gap is indirect, from the zone-boundary point k = (0, 0, 1.5) to a point near k = (0, 0.24, 1). Both edges of the gap belong to the majority spin. The least direct gap within one spin lies at a point near k = (0, 0.2, 0.93). Here k is in the reciprocal axes of the conventional cell.", "Without a U, the gap in r²SCAN of a compound with moments on an open d shell can be several times too narrow."]}, "run_times": {"relaxation_and_ground_state": ["r²SCAN single point, 14 runs (spin-polarised): from 3 s (4 atoms, 64 k-points, light settings) to 29 s (16 atoms, 64 k-points, light settings) on 4 vCPUs, summing to 2.1 min.", "r²SCAN relaxation (4 atoms, 100 k-points, spin-polarised, 5 steps): 6 s on 4 vCPUs (Intel Xeon 6975P-C).", "r²SCAN single point with band energies, 3 runs (4 atoms, 400 k-points, spin-polarised): from 10 s (bands at 12 k-points) to 84 s (bands at 81 k-points) on 4 vCPUs, summing to 1.8 min.", "Together these used 16 vCPU-minutes."]}}